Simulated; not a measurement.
{"conductor": "Al3Sc (L12)", "space_group": "Pm-3m (221)", "shape": "a free-standing (111) film", "atoms_in_the_bare_cut's_repeat": "Al15Sc5", "cover_on_the_upper_face": "N", "nominal_thickness_nm_at_r²SCAN's_lattice": 1.18, "series": ["The (111) films of Al3Sc (L12), with N on the upper face", "Covers on the 1.18 nm (111) film of Al3Sc (L12)"], "about": "The ballistic conductance counts the channels that are open along the current, with the atoms at rest. It's the most that this perfect periodic structure could pass, with ideal contacts, and isn't a resistivity: a real line conducts far less once it's longer than a mean free path, and roughness can scatter its surface's states most.", "method": "Plane-wave PAW DFT in VASP, in r²SCAN, PBEsol and RPBE, at 450 eV, with the datasets N, Al and Sc_sv, about 13 Å of vacuum and no dipole correction. The structure is r²SCAN's, and in PBEsol and RPBE it's scaled evenly to that method's own bulk volume, without being relaxed again. The self-consistent run, which gives the work function, has a Gaussian smearing of 0.06 eV, and k-points that span 60 Å or more. In its fixed potential we took the bands and their slopes at 73 k-points in r²SCAN. Our own script then continued each level linearly across its cell of that mesh, found the chemical potential at 300 K, and averaged the number of open channels over the electrons' energies. The bulk's values are calculated likewise, along the same direction. The nominal thickness is that of a layer that holds the conductor's atoms at the bulk's mean volume for an atom. The adsorption energy is over the bare film and half of a molecule of N2, at 0 K and with no zero-point energy, so a negative one binds. 1 fΩ m² is 10⁻¹⁵ Ω m², and one quantum is 77.5 µS.", "structure_found_by": "It's a flat cut through the crystal. It keeps r²SCAN's bulk lattice along its plane, in the shortest repeat. PBEsol relaxed all its atoms, both as cut and from a shaken start with no symmetry. The shaken one ended no lower, to within 7 meV, so r²SCAN then relaxed the other. Longer repeats and other packings weren't searched, so it needn't be the lowest form, and a real film might reconstruct or break up. One N atom in each repeat was then set on the upper face at 6 places in turn, and the whole film was shaken and relaxed in PBEsol. Those ended up to 0.43 eV apart, and r²SCAN relaxed the lowest, in any symmetry that it nearly had and that cost it no energy. It did the same for the next that was over 0.02 eV higher, and this is the lower of the two. Other coverages, other orders and starts beneath the face weren't tried. The cover has one atom in each repeat of the bare film, or 3.5 per nm². It's perfectly ordered, so it changes the bands but scatters nothing. Its atoms lie 5.8 Å apart, in rows that are 5.0 Å apart and run at 60° to [10-1] and 30° to [1-21]. r²SCAN's relaxation has 0.1 eV of smearing, and k-points that span 40 Å or more. With those it also tried a start with parallel moments and one with mixed signs. No moment of 0.1 μB stayed that lowers the cell by 3 meV, so the final runs start with no spin.", "tests": "Our sums gave free electrons' exact conductance within 1% in one, two and three dimensions, but they can miscount at a node or a small gap, usually upwards, unless the mesh there is very fine. Several metals' bulk conductances are within about 1% of those that a second code, our DFT code, gave by another method, and CoSi's and CuAl2's within 3%. A finer mesh moved most tested bulks' by at most about 1%. In seven films, of Cu, Ru, Mo, NiAl, MoP, CoSi and NbAs, a cutoff of 600 eV, 5 Å more vacuum, denser k-points or a finer mesh for the bands moved r²SCAN's conductance by at most 1.1%, its excess energy by 0.4% and its work function by 0.03 eV (0.7%). ", "lab_check": "The conductance hasn't been checked against measurements. The work functions missed our check, on 24 clean faces of ten elements, in films of 1.5 nm or more, against Derry, Kern and Worth's recommended values (as arXiv:1902.07811 quotes them). On average r²SCAN's were 0.28 eV (5.9%) off, PBEsol's 0.20 eV (4.2%) and RPBE's 0.41 eV (8.7%), mostly too low, where our mark was 5%. Their changes between faces were 38 to 43% off, against a mark of 35%, though about 89% had the right sign.", "results": {"r²SCAN": {"ballistic_conductance_along": {"[10-1]": {"in_quanta_of_2e2_over_h_per_nm_of_width": 4.61, "per_area_of_the_cross_section_per_fOhm_m2": 0.303, "the_bulk's_per_fOhm_m2": 0.571, "over_the_bulk's": 0.53, "over_the_bare_film's": 0.891, "quanta_with_the_chemical_potential_shifted_by_eV": {"-0.2": 5.45, "-0.1": 5.35, "+0.1": 4.4, "+0.2": 4.95}, "conductivity_over_the_bulk's_if_all_states_had_one_lifetime": 0.257}, "[1-21]": {"in_quanta_of_2e2_over_h_per_nm_of_width": 4.61, "per_area_of_the_cross_section_per_fOhm_m2": 0.302, "the_bulk's_per_fOhm_m2": 0.562, "over_the_bulk's": 0.538, "over_the_bare_film's": 0.892, "quanta_with_the_chemical_potential_shifted_by_eV": {"-0.2": 5.64, "-0.1": 5.37, "+0.1": 4.22, "+0.2": 4.52}, "conductivity_over_the_bulk's_if_all_states_had_one_lifetime": 0.246}}, "density_of_states_at_the_chemical_potential_per_eV_and_atom_of_the_conductor": 0.348, "the_bulk's_density_of_states": 0.291, "mean_of_the_two_faces'_work_functions_eV": 4.58, "adsorption_energy_eV_per_atom": -1.39}, "PBEsol": {"lengths_scaled_by": 0.9967, "ballistic_conductance_along": {"[10-1]": {"in_quanta_of_2e2_over_h_per_nm_of_width": 4.6, "per_area_of_the_cross_section_per_fOhm_m2": 0.303, "the_bulk's_per_fOhm_m2": 0.576, "over_the_bulk's": 0.526, "over_the_bare_film's": 0.868, "quanta_with_the_chemical_potential_shifted_by_eV": {"-0.2": 5.31, "-0.1": 5.37, "+0.1": 4.55, "+0.2": 5.17}, "conductivity_over_the_bulk's_if_all_states_had_one_lifetime": 0.254}, "[1-21]": {"in_quanta_of_2e2_over_h_per_nm_of_width": 4.61, "per_area_of_the_cross_section_per_fOhm_m2": 0.304, "the_bulk's_per_fOhm_m2": 0.567, "over_the_bulk's": 0.536, "over_the_bare_film's": 0.87, "quanta_with_the_chemical_potential_shifted_by_eV": {"-0.2": 5.51, "-0.1": 5.46, "+0.1": 4.31, "+0.2": 4.73}, "conductivity_over_the_bulk's_if_all_states_had_one_lifetime": 0.243}}, "density_of_states_at_the_chemical_potential_per_eV_and_atom_of_the_conductor": 0.376, "the_bulk's_density_of_states": 0.31, "mean_of_the_two_faces'_work_functions_eV": 4.55, "adsorption_energy_eV_per_atom": -1.3}, "RPBE": {"lengths_scaled_by": 1.0122, "ballistic_conductance_along": {"[10-1]": {"in_quanta_of_2e2_over_h_per_nm_of_width": 4.57, "per_area_of_the_cross_section_per_fOhm_m2": 0.297, "the_bulk's_per_fOhm_m2": 0.562, "over_the_bulk's": 0.528, "over_the_bare_film's": 0.867, "quanta_with_the_chemical_potential_shifted_by_eV": {"-0.2": 5.4, "-0.1": 5.43, "+0.1": 4.49, "+0.2": 5.07}, "conductivity_over_the_bulk's_if_all_states_had_one_lifetime": 0.265}, "[1-21]": {"in_quanta_of_2e2_over_h_per_nm_of_width": 4.55, "per_area_of_the_cross_section_per_fOhm_m2": 0.295, "the_bulk's_per_fOhm_m2": 0.556, "over_the_bulk's": 0.531, "over_the_bare_film's": 0.865, "quanta_with_the_chemical_potential_shifted_by_eV": {"-0.2": 5.62, "-0.1": 5.48, "+0.1": 4.31, "+0.2": 4.62}, "conductivity_over_the_bulk's_if_all_states_had_one_lifetime": 0.247}}, "density_of_states_at_the_chemical_potential_per_eV_and_atom_of_the_conductor": 0.381, "the_bulk's_density_of_states": 0.328, "mean_of_the_two_faces'_work_functions_eV": 4.39, "adsorption_energy_eV_per_atom": -0.93}}, "agreement_on_the_conductance_per_area": {"[10-1]": {"range_across_methods_as_percent_of_their_mean": 2, "it_is": "below the bulk's in every method"}, "[1-21]": {"range_across_methods_as_percent_of_their_mean": 3, "it_is": "below the bulk's in every method"}}, "inside_the_film": {"about": "In r²SCAN. The shares of the conductance along [10-1] weigh each state by its projections on the atoms' spheres, which favour d orbitals.", "layers": 5, "spacings_of_the_top_layers_in_the_bulk_and_here_A": [[2.359, 2.525], [2.359, 2.381], [2.359, 2.391]], "the_cover": {"atoms_per_nm2": 3.5, "height_over_the_conductor's_highest_atom_A": 0.66, "bonds_within_1.25_times_its_shortest_A": {"Al": [1.82, 1.82], "Sc": [1.98]}, "percent_of_the_conductance": 3.2}, "percent_of_the_conductance_by_layer_from_the_top": [["Al3Sc", 14.4], ["Al3Sc", 18.4], ["Al3Sc", 17.4], ["Al3Sc", 21.4], ["Al3Sc", 25.1]]}, "structure_in_r²SCAN": {"repeat_A": [[5.7793, 0.0, 0.0], [2.8897, 5.0051, 0.0]], "currents'_directions": {"[10-1]": [1.0, 0.0, 0.0], "[1-21]": [0.0, -1.0, 0.0]}, "atoms_A": [["Al", 7.232, 4.115, 7.382], ["Al", 5.806, 1.646, 7.382], ["Al", 4.382, 4.114, 7.382], ["Sc", 2.917, 1.624, 7.53], ["Al", 4.388, 2.473, 9.816], ["Al", 2.918, -0.075, 9.821], ["Al", 1.447, 2.473, 9.821], ["Sc", 0.03, -0.044, 9.904], ["Al", 1.459, 0.782, 12.243], ["Al", 2.908, 3.281, 12.238], ["Al", 4.349, 0.787, 12.238], ["Sc", 5.796, 3.286, 12.21], ["Al", 7.231, 4.114, 14.548], ["Al", 5.791, 1.633, 14.643], ["Al", 4.362, 4.107, 14.643], ["Sc", 2.891, 1.608, 14.619], ["Al", 4.368, 2.461, 16.896], ["Al", 2.733, -0.084, 17.323], ["Al", 1.347, 2.317, 17.323], ["Sc", -0.113, -0.126, 17.013], ["N", 1.283, 4.017, 17.978]]}, "run_times": ["r²SCAN relaxation of a bulk crystal, in VASP (4 atoms): 21 s on 16 vCPUs (AMD EPYC).", "r²SCAN bands of a bulk crystal, in VASP (4 atoms): 249 s on 32 vCPUs (Intel Xeon).", "PBEsol relaxation of a bulk crystal, in VASP, 2 runs (4 atoms): 11 to 19 s each on 16 vCPUs (AMD EPYC).", "PBEsol bands of a bulk crystal, in VASP (4 atoms): 132 s on 32 vCPUs (AMD EPYC).", "RPBE relaxation of a bulk crystal, in VASP, 2 runs (4 atoms): 11 to 17 s each on 16 vCPUs (AMD EPYC).", "RPBE bands of a bulk crystal, in VASP (4 atoms): 50 s on 32 vCPUs (AMD EPYC).", "PBEsol relaxation of a film, in VASP, 10 runs (20 to 21 atoms): 131 to 1,977 s each on 32 vCPUs (AMD EPYC, Intel Xeon).", "r²SCAN relaxation of a film, in VASP, 3 runs (20 to 21 atoms): 319 to 1,454 s each on 32 vCPUs (AMD EPYC, Intel Xeon).", "r²SCAN single point of a film, in VASP, 7 runs (20 to 21 atoms): 277 to 956 s each on 32 vCPUs (AMD EPYC, Intel Xeon).", "r²SCAN bands of a film, in VASP, 2 runs (20 to 21 atoms): 994 to 1,598 s each on 32 vCPUs (AMD EPYC, Intel Xeon).", "r²SCAN single point of a bulk crystal, in VASP (4 atoms): 198 s on 16 vCPUs (AMD EPYC).", "PBEsol bands of a film, in VASP, 2 runs (20 to 21 atoms): 311 to 1,001 s each on 32 vCPUs (AMD EPYC).", "PBEsol single point of a bulk crystal, in VASP (4 atoms): 56 s on 16 vCPUs (AMD EPYC).", "RPBE bands of a film, in VASP, 2 runs (20 to 21 atoms): 359 to 784 s each on 32 vCPUs (AMD EPYC, Intel Xeon).", "RPBE single point of a bulk crystal, in VASP (4 atoms): 57 s on 16 vCPUs (Intel Xeon).", "PBEsol relaxation of a film, in VASP, which ended unfinished (21 atoms): 1,564 s on 32 vCPUs (Intel Xeon).", "r²SCAN relaxation of a molecule, in VASP, 2 runs (2 atoms): 21 to 35 s each on 16 vCPUs (AMD EPYC).", "r²SCAN single point of a molecule, in VASP (2 atoms): 20 s on 16 vCPUs (AMD EPYC).", "PBEsol single point of a film, in VASP (20 atoms): 139 s on 32 vCPUs (AMD EPYC).", "PBEsol relaxation of a molecule, in VASP, 2 runs (2 atoms): 8 to 25 s each on 16 vCPUs (AMD EPYC, Intel Xeon).", "PBEsol single point of a molecule, in VASP (2 atoms): 11 s on 16 vCPUs (AMD EPYC).", "RPBE single point of a film, in VASP (20 atoms): 87 s on 32 vCPUs (AMD EPYC).", "RPBE relaxation of a molecule, in VASP, 2 runs (2 atoms): 7 to 18 s each on 16 vCPUs (AMD EPYC, Intel Xeon).", "RPBE single point of a molecule, in VASP (2 atoms): 19 s on 16 vCPUs (AMD EPYC)."]}